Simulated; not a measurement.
{"formula": "BaCa3Se4", "space_group": "P6_3/mmc", "property": "Bader charges", "method": {"name": "r²SCAN+rVV10, with Bader's analysis of the density", "program": "our DFT code", "known_error": "In our tests on over 100 crystals, our DFT code's and VASP's mean charges of an element differed by 0.01 e in the median, and by about 0.3 e at most, in perchlorates, where our DFT code's match a calculation with all the electrons."}, "notes": ["Sites are numbered by element in the order of the structure's list, and are given only where an element's atoms differ by 0.05 e or more.", "A Bader charge is not an oxidation state: in a salt it's usually smaller, and in an alloy it also counts how the atoms share the space.", "Our own script averages the atoms' charges, and gives any maximum of the density on a bond between two like atoms of a non-metal or metalloid to those atoms.", "The remaining notes are on the crystal's structure and ground state.", "The gap in r²SCAN+rVV10 is typically 20 to 30% too narrow, by our tests."], "values": {"mean_charges_e": {"Ba": 1.39, "Ca": 1.51, "Se": -1.48}, "charges_of_unlike_sites_e": {"Se1": -1.45, "Se2": -1.51}, "mean_basin_volumes_Å3": {"Ba": 27.7, "Ca": 14.0, "Se": 38.6}}, "structure": {"cell": {"a": 4.267, "c": 28.421}, "sites": [["Ba", "2c", "1/3", "2/3", 0.25], ["Ca", "2a", 0, 0, 0], ["Ca", "4f", "1/3", "2/3", 0.6181], ["Se", "4e", 0, 0, 0.1768], ["Se", "4f", "1/3", "2/3", 0.0591]], "relaxed_in": "r²SCAN+rVV10", "starting_structure": "a calculated one from the Alexandria database"}, "ground_state": {"method": "r²SCAN+rVV10", "program": "our DFT code", "energy_above_hull_meV_per_atom": 37, "magnetic_order": "none"}, "run_times": {"this_property": ["Our DFT code, r²SCAN+rVV10 single point with Bader charges (16 atoms, 162 k-points): 38 s on 4 vCPUs (AMD EPYC)."]}}